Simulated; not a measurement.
{"material": "amorphous Mg₂Ta₂O₇ on monolayer WS₂", "family": "amorphous insulators on monolayer channels", "design": {"channel": "WS2", "host": "Ta", "guest": "Mg", "share": 0.5, "nitrogen": 0}, "what": "one periodic stack of amorphous Mg₂Ta₂O₇ and monolayer WS₂, with two interfaces", "formula": "Mg22Ta22W12H8O81S24", "method": "A stack is periodic, with one perfect trigonal prismatic sheet of 12 formula units between the two faces of a film of the insulator. The film was melted and quenched alone by the learned potential PET-MAD, with every mass set to 25 u, and four hydrogens on each face, which extra anions balance (two H₂O in an oxide). Restraints kept it within 21 Å, the anions apart, and each hydrogen on an anion near its face. That potential, with D3's dispersion, laid the sheet on the film and set the stack's height. Then r²SCAN+rVV10 relaxed its atoms for up to about eight steps at Γ, and r²SCAN at one other k-point lined up the sheet and the film's middle by the potentials at their atoms. The insulator's edges are medians over 6 cells of the glass alone, which PET-MAD quenched and r²SCAN relaxed. They are from PBE0 with 1/ε∞ of exact exchange, in one snapshot of PET-MAD's zero-point and 300 K vibrations. The sheet is cut from the 2H crystal, as r²SCAN+rVV10 relaxes that. Its edges are the free sheet's in HSE06, each moved as spin–orbit coupling moves r²SCAN's. The code is our DFT code, but for the crystal, the spin–orbit shifts and the glass's ε∞, which are VASP's.", "check_against_measurements": {"summary": "This method failed its check, against 20 barriers for holes by photoemission on MoS₂ and WS₂ of one or more layers. A change of insulator was 1.31 eV off (root mean square), where 0.5 was allowed and predicting no change gives 1.28. The values were 1.0 eV off, and the worst, one each of TiO₂ and ZnO, 2.5 eV. Three changes of channel on silica were 0.95 eV off, against 0.57. Six conduction edges by internal photoemission were from 0.4 eV too low to 1.4 eV too high. These figures are from before hydrogen was tethered to the anions in the melt. The channel's gap, which the barrier for electrons subtracts, is unchecked, as are the density, the permittivity and the bonds.", "properties": {}}, "caveats": ["The barriers rest on the dipoles of the film's faces, which the potential and the assumed amount of hydrogen set, and the standard errors leave that out. The potential feels no long-range field, and nothing keeps a film unpolarised. So a stack's barriers are for the film's middle, between faces whose own can differ by 2 eV. An insulator that is grown on a sheet may meet it quite differently, and its screening of the sheet's gap isn't included.", "A stack has a gap if r²SCAN gives it over 0.3 eV at its one k-point. The others are averaged in, and the mean is unsound if they are the majority.", "By our own rule, a cell is partly crystallised if its cations' strongest Bragg peak is over half a perfect crystal's. Glassy ones have 0.15 to 0.4 of it, and some lie between.", "The hybrid's gaps of these glasses can miss those of real films by about 2 eV either way. Silica's is 9.9 eV against a measured 8.9 (Afanas'ev and Stesmans, 2000).", "The quick quench leaves defects in some films, such as molecules of water, or silicon with under four anions."], "this_stack": {"electron_barrier_ev": 1.756, "hole_barrier_ev": 2.444, "r2scan_gap_at_one_k_point_ev": 2.494}, "mean_of_all_stacks": {"electron_barrier_ev": 1.782, "hole_barrier_ev": 2.42, "percent_with_a_gap": 100.0}, "partly_crystallised": false, "strongest_bragg_peak_of_the_cations": 0.337, "closest_pair_across_without_hydrogen": {"atoms": "S–O", "angstrom": 2.78}, "hydrogens_on_no_anion": 0, "oxygens_with_two_or_more_hydrogens": 1, "quench_ps": 15.0, "structure_from_learned_potential": {"lattice_angstrom": [[10.97, 0.0, 0.0], [-5.485, 9.5, 0.0], [0.0, 0.0, 27.41]], "sites_fractional": [["W", 0.1718, 0.6709, 0.0539], ["S", 0.8371, 0.3373, 0.9972], ["S", 0.8374, 0.3371, 0.1109], ["W", 0.3376, 0.0038, 0.0535], ["S", 0.0044, 0.6695, 0.9971], ["S", 0.0048, 0.6715, 0.1105], ["W", 0.1704, 0.1705, 0.0533], ["S", 0.8375, 0.8364, 0.9964], ["S", 0.8377, 0.8376, 0.1102], ["W", 0.3381, 0.5037, 0.054], ["S", 0.0039, 0.1713, 0.9964], ["S", 0.0036, 0.17, 0.1103], ["W", 0.5045, 0.8371, 0.0532], ["S", 0.1718, 0.5042, 0.9977], ["S", 0.1706, 0.5039, 0.1108], ["W", 0.5037, 0.3368, 0.0538], ["S", 0.1707, 0.0033, 0.9965], ["S", 0.1706, 0.0044, 0.11], ["W", 0.6703, 0.6702, 0.0536], ["S", 0.3376, 0.3373, 0.9967], ["S", 0.3366, 0.3362, 0.1107], ["W", 0.837, 0.0036, 0.0532], ["S", 0.5037, 0.6696, 0.9965], ["S", 0.5045, 0.6713, 0.1106], ["W", 0.6703, 0.1703, 0.0538], ["S", 0.3368, 0.8368, 0.9965], ["S", 0.3387, 0.8379, 0.1102], ["W", 0.837, 0.5032, 0.054], ["S", 0.5039, 0.1704, 0.9967], ["S", 0.5032, 0.1698, 0.1107], ["W", 0.0041, 0.8374, 0.0534], ["S", 0.6712, 0.5034, 0.9969], ["S", 0.6706, 0.504, 0.1107], ["W", 0.0037, 0.3367, 0.0538], ["S", 0.6707, 0.0045, 0.9962], ["S", 0.6706, 0.0036, 0.1104], ["O", 0.2087, 0.8717, 0.2059], ["O", 0.9904, 0.1117, 0.753], ["O", 0.3537, 0.0889, 0.279], ["O", 0.5051, 0.9417, 0.7783], ["O", 0.6473, 0.735, 0.48], ["O", 0.7363, 0.0571, 0.5459], ["O", 0.4587, 0.2609, 0.4604], ["O", 0.2336, 0.4164, 0.3955], ["O", 0.2838, 0.0003, 0.8203], ["O", 0.4935, 0.5276, 0.4105], ["O", 0.1692, 0.3725, 0.7958], ["O", 0.706, 0.0377, 0.4417], ["Ta", 0.1527, 0.076, 0.5986], ["Ta", 0.6381, 0.1327, 0.7051], ["O", 0.794, 0.7854, 0.5869], ["O", 0.0918, 0.8704, 0.6164], ["O", 0.3817, 0.9754, 0.3914], ["O", 0.7599, 0.5375, 0.7706], ["O", 0.528, 0.789, 0.5526], ["O", 0.1394, 0.9481, 0.3467], ["Ta", 0.3397, 0.3179, 0.4234], ["Mg", 0.5243, 0.6538, 0.7093], ["Ta", 0.8339, 0.9869, 0.7116], ["Ta", 0.3289, 0.6597, 0.6203], ["O", 0.4261, 0.3418, 0.8287], ["Ta", 0.863, 0.683, 0.7286], ["Ta", 0.421, 0.1744, 0.8006], ["Mg", 0.455, 0.3456, 0.5291], ["Mg", 0.9563, 0.4647, 0.661], ["O", 0.6444, 0.2952, 0.3531], ["Mg", 0.5101, 0.9635, 0.5572], ["O", 0.8186, 0.5742, 0.5991], ["O", 0.2192, 0.711, 0.7895], ["Mg", 0.6799, 0.1129, 0.8214], ["O", 0.9365, 0.4186, 0.3716], ["Ta", 0.9328, 0.838, 0.3362], ["O", 0.339, 0.8278, 0.6019], ["Mg", 0.4486, 0.1483, 0.3426], ["O", 0.5999, 0.2341, 0.8313], ["O", 0.935, 0.9011, 0.6941], ["Mg", 0.2231, 0.7381, 0.4947], ["Mg", 0.1003, 0.775, 0.82], ["O", 0.8172, 0.3135, 0.4846], ["Ta", 0.9809, 0.2812, 0.7711], ["O", 0.2908, 0.2007, 0.7547], ["O", 0.2379, 0.9056, 0.717], ["O", 0.2746, 0.2361, 0.562], ["O", 0.1506, 0.8492, 0.4453], ["Ta", 0.9632, 0.7452, 0.5676], ["O", 0.4098, 0.5874, 0.3186], ["O", 0.0182, 0.1165, 0.6157], ["Mg", 0.79, 0.4369, 0.8231], ["O", 0.951, 0.6062, 0.8542], ["O", 0.2429, 0.8014, 0.3078], ["O", 0.6432, 0.3673, 0.5344], ["O", 0.4188, 0.4449, 0.7168], ["O", 0.1862, 0.1199, 0.4464], ["O", 0.7554, 0.5048, 0.4219], ["Mg", 0.3384, 0.0444, 0.4562], ["O", 0.6872, 0.9561, 0.8512], ["Mg", 0.7627, 0.9427, 0.3935], ["O", 0.3674, 0.7062, 0.6978], ["Mg", 0.4233, 0.2801, 0.6894], ["Mg", 0.5777, 0.8142, 0.8035], ["Ta", 0.2, 0.9177, 0.2719], ["Ta", 0.6509, 0.6075, 0.6157], ["O", 0.4855, 0.9823, 0.6788], ["O", 0.4605, 0.6118, 0.792], ["O", 0.7034, 0.6479, 0.6841], ["Ta", 0.4679, 0.6344, 0.51], ["O", 0.1493, 0.5399, 0.6367], ["Ta", 0.0716, 0.4295, 0.4156], ["O", 0.9602, 0.6233, 0.6933], ["O", 0.3843, 0.6926, 0.4584], ["Mg", 0.9748, 0.4494, 0.5335], ["O", 0.726, 0.2999, 0.671], ["O", 0.3675, 0.261, 0.3658], ["O", 0.9884, 0.6895, 0.366], ["Ta", 0.3373, 0.823, 0.7424], ["Mg", 0.5006, 0.9122, 0.4368], ["O", 0.9898, 0.2427, 0.4347], ["Mg", 0.2974, 0.9416, 0.6478], ["O", 0.8346, 0.5016, 0.2873], ["O", 0.3455, 0.423, 0.4892], ["Mg", 0.7385, 0.8747, 0.5354], ["O", 0.8656, 0.3546, 0.5953], ["Ta", 0.1885, 0.8045, 0.3771], ["O", 0.9117, 0.0098, 0.4932], ["O", 0.521, 0.1974, 0.7372], ["O", 0.8773, 0.3069, 0.8209], ["Mg", 0.8781, 0.1739, 0.5984], ["O", 0.5628, 0.3967, 0.6309], ["O", 0.9931, 0.82, 0.7742], ["Ta", 0.4095, 0.63, 0.3862], ["Mg", 0.7559, 0.6692, 0.4444], ["O", 0.0641, 0.661, 0.5461], ["O", 0.8963, 0.8595, 0.4132], ["O", 0.4971, 0.6373, 0.636], ["Mg", 0.1993, 0.3566, 0.5404], ["O", 0.7658, 0.123, 0.7535], ["O", 0.6801, 0.8367, 0.7411], ["O", 0.9007, 0.7502, 0.5001], ["O", 0.0213, 0.4262, 0.9037], ["O", 0.7503, 0.6475, 0.3413], ["O", 0.9913, 0.8404, 0.2706], ["O", 0.8546, 0.9492, 0.332], ["O", 0.4044, 0.9387, 0.495], ["O", 0.2939, 0.5585, 0.5578], ["O", 0.5468, 0.5435, 0.5539], ["O", 0.2254, 0.6487, 0.3856], ["O", 0.5561, 0.8128, 0.3825], ["Mg", 0.6677, 0.3456, 0.4648], ["O", 0.282, 0.118, 0.6503], ["Ta", 0.6742, 0.3246, 0.5977], ["O", 0.773, 0.068, 0.663], ["Ta", 0.8449, 0.1596, 0.4882], ["O", 0.9906, 0.3752, 0.7177], ["Ta", 0.0273, 0.9426, 0.4691], ["Mg", 0.125, 0.9998, 0.7392], ["O", 0.0018, 0.2772, 0.5358], ["O", 0.5494, 0.137, 0.5932], ["O", 0.1057, 0.9608, 0.5356], ["O", 0.0944, 0.5291, 0.4719], ["Ta", 0.7975, 0.4707, 0.3561], ["Ta", 0.3562, 0.4179, 0.7814], ["H", 0.1344, 0.7987, 0.1867], ["H", 0.355, 0.4932, 0.3062], ["H", 0.6619, 0.6312, 0.3281], ["H", 0.8717, 0.587, 0.2688], ["H", 0.1087, 0.4295, 0.9106], ["H", 0.9909, 0.5716, 0.8783], ["H", 0.7316, 0.9535, 0.8809], ["H", 0.9843, 0.3745, 0.8733]]}, "structure_after_r2scan": {"lattice_angstrom": [[10.97, 0.0, 0.0], [-5.485, 9.5, 0.0], [0.0, 0.0, 27.41]], "sites_fractional": [["W", 0.2317, 0.741, 0.0323], ["S", 0.8974, 0.4067, 0.9745], ["S", 0.8972, 0.407, 0.0889], ["W", 0.3974, 0.0738, 0.0316], ["S", 0.065, 0.7403, 0.9748], ["S", 0.0634, 0.7403, 0.0889], ["W", 0.2305, 0.2405, 0.0316], ["S", 0.8974, 0.9072, 0.9742], ["S", 0.8975, 0.9072, 0.0889], ["W", 0.3981, 0.5739, 0.0324], ["S", 0.0641, 0.2412, 0.9743], ["S", 0.0641, 0.2405, 0.0889], ["W", 0.5639, 0.907, 0.0319], ["S", 0.2332, 0.5755, 0.9757], ["S", 0.2308, 0.5737, 0.0896], ["W", 0.5639, 0.4068, 0.0316], ["S", 0.2305, 0.0738, 0.9744], ["S", 0.2307, 0.0738, 0.0888], ["W", 0.731, 0.7404, 0.0316], ["S", 0.3973, 0.4076, 0.9746], ["S", 0.3973, 0.4062, 0.0891], ["W", 0.8978, 0.074, 0.0317], ["S", 0.5637, 0.74, 0.9746], ["S", 0.5651, 0.7411, 0.0892], ["W", 0.7304, 0.2405, 0.0317], ["S", 0.3973, 0.9067, 0.9744], ["S", 0.3982, 0.9082, 0.0892], ["W", 0.897, 0.5733, 0.0316], ["S", 0.5639, 0.2404, 0.9742], ["S", 0.5638, 0.2403, 0.0889], ["W", 0.064, 0.9073, 0.0316], ["S", 0.7306, 0.5734, 0.9743], ["S", 0.7306, 0.5735, 0.0888], ["W", 0.0645, 0.4076, 0.0318], ["S", 0.7306, 0.0737, 0.9747], ["S", 0.7309, 0.074, 0.0889], ["O", 0.1926, 0.8493, 0.2107], ["O", 0.9766, 0.0953, 0.7583], ["O", 0.3291, 0.0639, 0.2843], ["O", 0.4911, 0.9226, 0.7839], ["O", 0.6291, 0.71, 0.4851], ["O", 0.7185, 0.0374, 0.5531], ["O", 0.4418, 0.2411, 0.4659], ["O", 0.2126, 0.396, 0.4039], ["O", 0.2691, 0.9817, 0.8295], ["O", 0.4712, 0.5018, 0.4133], ["O", 0.1548, 0.3559, 0.8001], ["O", 0.6859, 0.0159, 0.4493], ["Ta", 0.1347, 0.0563, 0.6069], ["Ta", 0.6195, 0.1084, 0.713], ["O", 0.7763, 0.7646, 0.5934], ["O", 0.0774, 0.8506, 0.6233], ["O", 0.3613, 0.9526, 0.3973], ["O", 0.742, 0.52, 0.7778], ["O", 0.5119, 0.7701, 0.5573], ["O", 0.1196, 0.9253, 0.3525], ["Ta", 0.3243, 0.2996, 0.4286], ["Mg", 0.5082, 0.6329, 0.7164], ["Ta", 0.8195, 0.9678, 0.7181], ["Ta", 0.3085, 0.6353, 0.6281], ["O", 0.4098, 0.322, 0.8361], ["Ta", 0.8465, 0.6663, 0.736], ["Ta", 0.406, 0.1549, 0.8088], ["Mg", 0.4367, 0.3244, 0.5354], ["Mg", 0.9358, 0.4464, 0.6678], ["O", 0.622, 0.2757, 0.357], ["Mg", 0.4906, 0.941, 0.5638], ["O", 0.8011, 0.5532, 0.6066], ["O", 0.2069, 0.6943, 0.798], ["Mg", 0.6682, 0.0963, 0.8298], ["O", 0.9143, 0.396, 0.3796], ["Ta", 0.9127, 0.8167, 0.3424], ["O", 0.3212, 0.8038, 0.6094], ["Mg", 0.4267, 0.1253, 0.3471], ["O", 0.5864, 0.2166, 0.8387], ["O", 0.9196, 0.8815, 0.6999], ["Mg", 0.2027, 0.7178, 0.5013], ["Mg", 0.0876, 0.7632, 0.8268], ["O", 0.8022, 0.2949, 0.4903], ["Ta", 0.9638, 0.2628, 0.7772], ["O", 0.2771, 0.1808, 0.7622], ["O", 0.2209, 0.8839, 0.7241], ["O", 0.2569, 0.2142, 0.5694], ["O", 0.1318, 0.8284, 0.4519], ["Ta", 0.946, 0.7248, 0.575], ["O", 0.3769, 0.5762, 0.3243], ["O", 0.0015, 0.0983, 0.6247], ["Mg", 0.7751, 0.4195, 0.8301], ["O", 0.9358, 0.5915, 0.8602], ["O", 0.2182, 0.775, 0.3135], ["O", 0.6244, 0.3436, 0.5412], ["O", 0.4022, 0.4239, 0.723], ["O", 0.168, 0.0985, 0.4542], ["O", 0.7345, 0.4821, 0.4276], ["Mg", 0.3202, 0.0239, 0.4617], ["O", 0.6682, 0.9351, 0.8588], ["Mg", 0.742, 0.9164, 0.4022], ["O", 0.3478, 0.6822, 0.7048], ["Mg", 0.4091, 0.2602, 0.6968], ["Mg", 0.563, 0.7946, 0.8103], ["Ta", 0.1776, 0.8919, 0.2764], ["Ta", 0.634, 0.587, 0.6225], ["O", 0.4667, 0.9595, 0.6863], ["O", 0.4459, 0.5922, 0.7978], ["O", 0.6867, 0.6285, 0.6908], ["Ta", 0.4509, 0.6126, 0.5165], ["O", 0.1279, 0.5152, 0.6431], ["Ta", 0.0493, 0.4064, 0.4237], ["O", 0.9438, 0.6064, 0.7009], ["O", 0.3653, 0.669, 0.4646], ["Mg", 0.9574, 0.4284, 0.5414], ["O", 0.7024, 0.2744, 0.6779], ["O", 0.3396, 0.2298, 0.3719], ["O", 0.9675, 0.6694, 0.373], ["Ta", 0.3212, 0.8023, 0.7492], ["Mg", 0.4808, 0.8896, 0.4437], ["O", 0.9719, 0.2189, 0.4417], ["Mg", 0.2816, 0.9216, 0.6546], ["O", 0.8234, 0.4828, 0.2936], ["O", 0.3294, 0.4017, 0.4956], ["Mg", 0.7206, 0.8533, 0.5415], ["O", 0.8444, 0.3317, 0.6023], ["Ta", 0.1681, 0.783, 0.3828], ["O", 0.8904, 0.9868, 0.4991], ["O", 0.5042, 0.175, 0.7452], ["O", 0.8649, 0.2896, 0.8285], ["Mg", 0.8602, 0.1526, 0.6059], ["O", 0.5449, 0.3757, 0.6375], ["O", 0.9781, 0.8051, 0.7809], ["Ta", 0.3863, 0.6085, 0.3925], ["Mg", 0.7464, 0.6494, 0.4524], ["O", 0.0461, 0.6394, 0.5538], ["O", 0.8798, 0.8376, 0.4201], ["O", 0.4795, 0.6163, 0.6425], ["Mg", 0.1821, 0.3349, 0.5469], ["O", 0.7505, 0.1027, 0.7613], ["O", 0.6677, 0.8172, 0.7484], ["O", 0.8852, 0.7283, 0.5073], ["O", 0.0977, 0.4713, 0.8871], ["O", 0.731, 0.6249, 0.3464], ["O", 0.9711, 0.8182, 0.2766], ["O", 0.8335, 0.9266, 0.3399], ["O", 0.3844, 0.917, 0.5015], ["O", 0.2797, 0.5363, 0.5652], ["O", 0.5317, 0.5232, 0.5602], ["O", 0.2024, 0.6264, 0.3932], ["O", 0.5363, 0.7899, 0.3898], ["Mg", 0.6505, 0.3246, 0.4716], ["O", 0.2629, 0.0972, 0.6589], ["Ta", 0.6524, 0.2995, 0.6049], ["O", 0.7532, 0.0462, 0.6701], ["Ta", 0.8272, 0.1387, 0.4954], ["O", 0.9683, 0.3569, 0.7245], ["Ta", 0.0109, 0.9228, 0.4762], ["Mg", 0.111, 0.9822, 0.744], ["O", 0.984, 0.2556, 0.5432], ["O", 0.5245, 0.1124, 0.6001], ["O", 0.0829, 0.9401, 0.5436], ["O", 0.0781, 0.5068, 0.4801], ["Ta", 0.7774, 0.449, 0.3617], ["Ta", 0.3414, 0.3972, 0.7877], ["H", 0.1327, 0.7858, 0.1859], ["H", 0.3063, 0.5069, 0.3032], ["H", 0.6423, 0.6073, 0.3329], ["H", 0.8602, 0.5665, 0.2739], ["H", 0.1746, 0.5124, 0.8639], ["H", 0.9884, 0.5606, 0.8802], ["H", 0.7079, 0.9294, 0.8893], ["H", 0.0202, 0.3955, 0.8687]]}, "definitions": "The barrier for holes is the channel's valence edge less the insulator's, and that for electrons is the insulator's conduction edge less the channel's. By our own rule, the glass's valence edge passes over one filled level for every 20 anions, which in oxides usually puts it 0.2 to 0.7 eV under the highest, and with nitrogen can put it further. Its conduction edge passes over up to as many empty levels that are spread over fewer than ten atoms.", "run_times": ["r²SCAN and HSE06 on the channel in our DFT code, 2 runs (3 to 12 atoms): 22 to 28 s each on 16 vCPUs (AMD EPYC, Intel Xeon).", "melt, quench and vibrations of the glass with PET-MAD, 6 runs (110 atoms): 1,496 to 3,610 s each on 4 vCPUs (AMD EPYC).", "r²SCAN relaxation of the glass in our DFT code, 6 runs (110 atoms): 138 to 618 s each on 16 vCPUs (AMD EPYC, Intel Xeon).", "levels of the glass in our DFT code, once with HSE06 and twice with dielectric-dependent PBE0, 6 runs (110 atoms): 251 to 332 s each on 16 vCPUs (AMD EPYC).", "melt and quench of the film with PET-MAD, 16 runs (133 atoms): 2,240 to 2,686 s each on 4 vCPUs (AMD EPYC).", "relaxation of the sheet on the film with PET-MAD and D3, 16 runs (169 atoms): 433 to 660 s each on 4 vCPUs (AMD EPYC).", "r²SCAN+rVV10 relaxation of the stack in our DFT code, 16 runs (169 atoms): 65 to 116 s each on 16 vCPUs (AMD EPYC, Intel Xeon)."]}